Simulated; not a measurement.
{"formula": "Ni6Si2P", "space_group": "P-62m", "property": "electric field gradients and quadrupole couplings", "method": {"name": "r²SCAN", "program": "our DFT code", "known_error": "In our tests on 74 crystals, 83 quadrupole couplings of various elements lay typically 10% from the measured ones, and within 25% four times in five, though small ones can be far off."}, "notes": ["The gradients are for atoms at rest. Vzz is the tensor's principal value of largest size. A coupling is the size of eQVzz/h, for the isotope's tabulated quadrupole moment Q (Stone, IAEA, INDC(NDS)-0833, 2021). A site's number counts its element's sites in the structure's order."], "caution": "Some of these results are doubtful; see the notes after them.", "structure": {"cell": {"a": 5.989, "c": 3.15}, "sites": [["Ni", "3f", 0.2584, 0, 0], ["Ni", "3g", 0.6076, 0, 0.5], ["Si", "2c", "1/3", "2/3", 0], ["P", "1b", 0, 0, 0.5]], "relaxed_in": "r²SCAN", "starting_structure": "a guess, made by putting other elements into another crystal's structure, and relaxing or resizing it with learned potentials"}, "values": {"sites": {"Ni1": {"Vzz_1e21_V_per_m2": -2.32, "asymmetry": 0.07, "Vzz_axis": "at right angles to c", "isotope": "61Ni", "quadrupole_coupling_size_MHz": 9.07, "highest_NQR_line_MHz": 4.54}, "Ni2": {"Vzz_1e21_V_per_m2": -0.61, "asymmetry": 0.88, "Vzz_axis": "at right angles to c", "isotope": "61Ni", "quadrupole_coupling_size_MHz": 2.4, "highest_NQR_line_MHz": 1.35}, "Si": {"Vzz_1e21_V_per_m2": 3.1, "asymmetry": 0.0}, "P": {"Vzz_1e21_V_per_m2": -1.74, "asymmetry": 0.0}}}, "ground_state": {"method": "r²SCAN", "program": "our DFT code", "energy_above_hull_meV_per_atom": 0, "magnetic_order": "none"}, "notes_on_the_results": {"notes": ["By Löwdin's projections, Ni1's d orbitals hold 8.92 electrons, and dxy + dx²−y² − (dxz + dyz)/2 − dz² is −0.05, with z along the axis of Vzz; Ni2's d orbitals hold 8.92 electrons, and dxy + dx²−y² − (dxz + dyz)/2 − dz² is −0.05, with z along the axis of Vzz. These counts move charge from anions to cations, so they compare only between sites with like neighbours, and to about 0.03 electron. A positive imbalance makes Vzz more positive, but uneven p orbitals, which aren't counted, often outweigh it.", "The gradient at Ni1 and Ni2 is less sure than the known error says. In our repeats of gradients over 0.3 × 10²¹ V/m² that passed our other checks, our DFT code's and VASP's sizes differed by over a quarter at 17 of 48 sites of Ni and 12 of 44 of Ir, against 4% of all others.", "At Si and P, a coarser mesh of k-points may change the gradient by up to a quarter, or by 0.04 × 10²¹ V/m² where it is small.", "Where the asymmetry is near 1, Vzz's sign and axis say little."]}, "run_times": {"this_property": ["Our DFT code, r²SCAN single point with electric field gradients (9 atoms, 5,096 k-points): 22 s on 16 vCPUs (AMD EPYC).", "Our DFT code, r²SCAN single point with electric field gradients (9 atoms, 2,420 k-points): 52 s on 4 vCPUs (AMD EPYC).", "Our DFT code, r²SCAN single point (9 atoms, 1,296 k-points): 42 s on 4 vCPUs (AMD EPYC).", "Together these used 12 vCPU-minutes."]}}